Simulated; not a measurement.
{"formula": "La12SnGe5", "space_group": "Immm", "property": "Bader charges", "method": {"name": "r²SCAN, with Bader's analysis of the density", "program": "our DFT code", "known_error": "In our tests on over 100 crystals, our DFT code's and VASP's mean charges of an element differed by 0.01 e in the median, and by about 0.3 e at most, in perchlorates, where our DFT code's match a calculation with all the electrons."}, "notes": ["Sites are numbered by element in the order of the structure's list, and are given only where an element's atoms differ by 0.05 e or more.", "A Bader charge is not an oxidation state: in a salt it's usually smaller, and in an alloy it also counts how the atoms share the space.", "Our own script averages the atoms' charges, and gives any maximum of the density on a bond between two like atoms of a non-metal or metalloid to those atoms.", "Electrons between the atoms, as in an electride, count as an atom's unless the density has a maximum there.", "The values leave out spin–orbit coupling.", "The remaining notes are on the crystal's structure and ground state.", "r²SCAN can give a metal moments that are too large, or that the real one lacks, and can choose the wrong order."], "caution": "The crystal's structure or ground state is in some doubt; see the notes after the results.", "structure": {"cell": {"a": 9.87, "b": 10.283, "c": 11.072}, "sites": [["La", "8l", 0, 0.1957, 0.2669], ["La", "8m", 0.2901, 0, 0.1793], ["La", "8n", 0.2327, 0.3159, 0], ["Sn", "2a", 0, 0, 0], ["Ge", "2c", 0.5, 0.5, 0], ["Ge", "4h", 0, 0.3746, 0.5], ["Ge", "4j", 0.5, 0, 0.3853]], "relaxed_in": "r²SCAN", "starting_structure": "a calculated one from the Alexandria database"}, "values": {"mean_charges_e": {"La": 0.86, "Sn": -2.07, "Ge": -1.65}, "charges_of_unlike_sites_e": {"La1": 0.67, "La2": 0.93, "La3": 0.98, "Ge1": -2.01, "Ge2": -1.54, "Ge3": -1.58}, "mean_basin_volumes_Å3": {"La": 29.9, "Sn": 47.0, "Ge": 31.3}}, "ground_state": {"method": "r²SCAN", "program": "our DFT code", "energy_above_hull_meV_per_atom": 75, "magnetic_order": "antiferromagnetic", "kind_of_order_is_decided_in_this_method": false}, "notes_on_the_results": {"notes": ["The remaining notes are on the crystal's structure and ground state.", "The magnetic order is undecided, since the lowest states are too close to rank with confidence.", "In its magnetic order, a distortion shifts atoms by up to 0.01 Å, which is averaged out in the structure that is given."]}, "run_times": {"this_property": ["Our DFT code, r²SCAN single point with Bader charges (36 atoms, 96 k-points, spin-polarised): 13 min on 16 vCPUs (Intel Xeon)."]}}